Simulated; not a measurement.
{"formula": "KMgAs", "space_group": "P4/nmm", "property": "Bader charges", "method": {"name": "r²SCAN+rVV10, with Bader's analysis of the density", "program": "our DFT code", "known_error": "In our tests on over 100 crystals, our DFT code's and VASP's mean charges of an element differed by 0.01 e in the median, and by about 0.3 e at most, in perchlorates, where our DFT code's match a calculation with all the electrons."}, "notes": ["A Bader charge is not an oxidation state: in a salt it's usually smaller, and in an alloy it also counts how the atoms share the space.", "Our own script averages the atoms' charges, and gives any maximum of the density on a bond between two like atoms of a non-metal or metalloid to those atoms.", "The remaining notes are on the crystal's structure and ground state.", "The gap in r²SCAN+rVV10 is typically 20 to 30% too narrow, by our tests."], "values": {"mean_charges_e": {"K": 0.75, "Mg": 1.58, "As": -2.32}, "mean_basin_volumes_Å3": {"K": 23.2, "Mg": 6.9, "As": 48.9}}, "structure": {"origin_choice": 2, "cell": {"a": 4.531, "c": 7.699}, "sites": [["K", "2c", 0.25, 0.25, 0.3595], ["Mg", "2a", 0.75, 0.25, 0], ["As", "2c", 0.25, 0.25, 0.8081]], "relaxed_in": "r²SCAN+rVV10", "starting_structure": "a calculated one from the Materials Project"}, "ground_state": {"method": "r²SCAN+rVV10", "program": "our DFT code", "energy_above_hull_meV_per_atom": 0, "magnetic_order": "none"}, "run_times": {"this_property": ["Our DFT code, r²SCAN+rVV10 single point with Bader charges (6 atoms, 256 k-points): 11 s on 4 vCPUs (AMD EPYC)."]}}